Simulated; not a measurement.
{"formula": "BaZnAsF", "space_group": "P4/nmm", "property": "point defect", "of": {"defect": "Al on Zn's site"}, "method": {"name": "r²SCAN supercell at one k-point, searched from several starting structures in PBEsol, relaxed in VASP, given its energies by single points in our DFT code, corrected for its size, and set against HSE06's band edges", "program": "VASP 6.6.1 for the supercells' structures, with our DFT code for their energies, our DFT code for the band edges and the permittivity, and pydefect 0.10.1 for the correction", "known_error": "Twenty donors' levels were 0.15 eV from measured ones on average, but the seven deeper than 0.1 eV were 0.4 off and the worst 1.4; formation energies were 0.5 eV off for Schottky and Frenkel pairs, nearly all in halides, and a like calculation of neutral oxygen vacancies was 0.8 eV off. All those tests but the oxygen vacancies' had VASP's energies for the supercells, and not our DFT code's. The cells weren't relaxed again in our DFT code, which would usually change the energies only slightly."}, "notes": ["Charges from +1 to −1 were calculated, in a supercell of 48 atoms whose images lie 9.5 Å apart. There, at one mean-value k-point, away from Γ, VASP relaxed ten defect structures with PBEsol, and then, with r²SCAN, the best at each charge that the defect held. A relaxation stops, often at its first step in the second functional, once it is predicted to gain under 4 meV more in the first or 8 meV in the second, and that gain is counted. One that runs out of steps may have up to 50 meV left. The size correction (after Kumagai and Oba) uses a static permittivity of 13.5 to 17.8 by axis.", "Only the nearest neighbours are listed, so longer bonds may be left out."], "caution": "Some of these results are doubtful; see the notes after them.", "values": {"host_band_gap_eV": 1.01, "stable_charges": [1, 0], "further_charges_may_be_stable": true, "transition_levels": [{"charges": "+1/0", "above_valence_band_eV": 0.99, "below_conduction_band_eV": 0.01, "kind": "shallow donor"}], "formation_energy_with_fermi_level_at_valence_band_top_eV": {"+1": -0.8, "0": 0.2}, "formation_energy_with_fermi_level_in_mid_gap_eV": -0.3, "growth_for_these_energies": {"favours_the_defect": "most", "chemical_potentials_from_elements_at_0_K_eV": {"Al": -0.16, "Zn": -0.08}, "in_equilibrium_with": ["solid BaF₂ from the Materials Project", "solid BaZn₁₃ from the Materials Project", "solid Ba₃Al₃As₅ from the Materials Project", "solid Ba₃Al₂F₁₂ from the Materials Project"]}}, "structure": {"origin_choice": 2, "cell": {"a": 4.234, "c": 9.566}, "sites": [["Ba", "2c", 0.25, 0.25, 0.3366], ["Zn", "2a", 0.75, 0.25, 0], ["As", "2c", 0.25, 0.25, 0.8455], ["F", "2b", 0.75, 0.25, 0.5]], "relaxed_in": "r²SCAN", "starting_structure": "a calculated one from the Materials Project"}, "ground_state": {"method": "r²SCAN", "program": "our DFT code", "energy_above_hull_meV_per_atom": 0, "magnetic_order": "none"}, "notes_on_the_results": {"notes": ["Aligned by the mean electrostatic potential, HSE06's valence-band top lies 0.23 eV below r²SCAN's, and its conduction-band bottom 0.19 eV above r²SCAN's, whose gap is 0.59 eV with the supercell's settings. Unless it is said below, a deep level stays put while those edges move, so its depth changes by that edge's shift.", "The formation energies and levels are from single points in our DFT code with r²SCAN, at the same k-point, on the structures that VASP relaxed: the perfect cell's and the defect's at a charge of +1. The elements' energies are our DFT code's too, as the chemical potentials are. The structures, the spins, the orbitals that decide which states count and the band masses are VASP's. So are r²SCAN's own gap and band edges above.", "The level (+1/0) is shallow: no deeper state of its electron was found by a search that began in PBEsol, and a hydrogen-like model with a calculated band mass of 0.23 free-electron masses binds it by roughly 0.012 eV.", "At a charge of +1, it has 4 As at 2.52 Å and 4 Zn at 3.05 Å, where Zn had 4 As at 2.58 Å and 4 Zn at 2.99 Å.", "At a charge of −1 the extra electrons spread widely from each of the search's usual starting structures that settled in PBEsol, whose conduction band lies too low. So four distorted starting structures were relaxed again at a k-point where that band lies 0.74 eV higher. None gave a settled structure with those electrons localised in the gap. A DX centre isn't ruled out.", "F₂ is taken as no richer than at 1000 K and 1 bar, and all else is at 0 K. With the Fermi level less than 0.80 eV above the valence-band top its energy is below zero, so it would form until it had pushed the Fermi level back.", "The remaining notes are on the crystal's structure and ground state.", "At its size, the gap in r²SCAN is typically 20 to 40% too narrow, by our tests, and can be under half the real one."]}, "run_times": {"this_property": ["Our DFT code, r²SCAN single point, 3 runs: from 8 s (8 atoms, 64 k-points) to 15 s (48 atoms, 1 k-point, charged cell) on 4 vCPUs, summing to 37 s.", "Our DFT code, HSE06 single point (8 atoms, 147 k-points): 38 s on 16 vCPUs (AMD EPYC).", "Our DFT code, r²SCAN single point with band energies (8 atoms, 147 k-points, bands at 4 k-points): 7 s on 4 vCPUs (AMD EPYC).", "Our DFT code, r²SCAN DFPT Γ-point phonons, permittivity and Born charges with their ground state (8 atoms, 256 k-points, further k-points of its own for the field's response): 78 s on 16 vCPUs (AMD EPYC).", "pydefect, finite-size charge corrections, 9 runs: 2 to 3 s each on 4 vCPUs (AMD EPYC), summing to 22 s.", "Its runs, timed or not, include those on the perfect crystal, and any on an element, but not those behind its hull of competing phases."]}}